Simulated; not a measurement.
{"formula": "Y4GaTe3", "space_group": "P2/c", "property": "plasma frequency and Fermi velocity", "method": {"name": "r²SCAN+rVV10", "program": "The DFT code and BoltzTraP2 26.3.1", "known_error": "In our tests on 28 metals, its plasma frequencies missed the measured ones by 13% in the median and were mostly too high, most of all in the magnets Fe and FeSn, at 1.7 and 2.6 times the measured."}, "notes": ["BoltzTraP2 interpolated the bands from 389 irreducible k-points. The sums over the Fermi surface are at 300 K, without spin–orbit coupling. The plasma frequency is Drude's, unscreened. All electrons are taken to have one mean free path λ, which isn't calculated. Correlations that make electrons heavier are left out."], "structure": {"cell": {"a": 7.511, "b": 8.646, "c": 7.437, "beta": 109.29}, "sites": [["Y", "4g", 0.2266, 0.114, 0.0016], ["Y", "4g", 0.2334, 0.3538, 0.4813], ["Ga", "2e", 0, 0.1228, 0.25], ["Te", "2e", 0, 0.6217, 0.25], ["Te", "2f", 0.5, 0.3807, 0.25], ["Te", "2f", 0.5, 0.8748, 0.25]], "relaxed_in": "r²SCAN+rVV10", "starting_structure": "a calculated one from the Alexandria database"}, "values": {"plasma_frequency_eV": 3.02, "rms_fermi_velocity_1e5_m_per_s": 5.91, "resistivity_times_mean_free_path_1e-16_ohm_m2": 32.3, "lowest_plasma_frequency_eV": 2.85, "highest_plasma_frequency_eV": 3.19, "resistivity_times_mean_free_path_along_best_axis_1e-16_ohm_m2": 29.6, "resistivity_times_mean_free_path_along_worst_axis_1e-16_ohm_m2": 35.8}, "ground_state": {"method": "r²SCAN+rVV10", "program": "dft", "energy_above_hull_meV_per_atom": 0, "magnetic_order": "none"}, "notes_on_the_results": {"notes": ["The plasma frequency is 3.19 eV at 16° from the normal to the ab plane, 3.02 at 16° from a and 2.85 along b, with a root mean square of 3.02. On their own k-mesh, these sums have 0.29 states per eV and atom at the Fermi level.", "The resistivity times λ is 29.6 × 10⁻¹⁶ Ω m² at 6° from the normal to the ab plane, 32.1 at 6° from a and 35.8 along b, with a harmonic mean of 32.3."]}, "run_times": {"this_property": ["r²SCAN+rVV10 single point with band energies, 5 runs (16 atoms, 120 k-points): from 24 s (bands at 147 k-points) to 45 s (bands at 320 k-points) on 16 vCPUs (AMD EPYC), summing to 3.0 min.", "BoltzTraP2, band interpolation and Boltzmann transport, 3 runs (16 atoms, 4 bands): from 2 s (62 irreducible k-points) to 3 s (389 irreducible k-points) on 4 vCPUs (AMD EPYC), summing to 7 s.", "Together these used 48 vCPU-minutes."]}}